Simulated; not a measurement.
{"formula": "Na3Ag5Cl8", "space_group": "R-3m", "property": "band gap", "method": {"name": "HSE06, without phonons or spin–orbit coupling, but for the values that name the coupling", "program": "dft", "known_error": "In our tests on 80 compounds of Cu or Ag, HSE06 missed the measured gap by 0.35 eV on average, and was usually too narrow."}, "values": {"band_gap_eV": 3.02, "gap_type": "direct", "valence_top_at": "Γ", "conduction_bottom_at": "Γ", "least_direct_gap_eV": 3.02, "band_gap_with_spin_orbit_eV": 2.99}, "structure": {"cell": {"a": 7.906, "c": 19.162}, "sites": [["Na", "9d", 0.5, 0, 0.5], ["Ag", "3a", 0, 0, 0], ["Ag", "3b", 0, 0, 0.5], ["Ag", "9e", 0.5, 0, 0], ["Cl", "6c", 0, 0, 0.2503], ["Cl", "18h", 0.1662, 0.8338, 0.5839]], "relaxed_in": "r²SCAN", "starting_structure": "a calculated one from the Alexandria database"}, "ground_state": {"method": "r²SCAN", "program": "dft", "energy_above_hull_meV_per_atom": 6, "band_gap_eV": 2.09, "magnetic_order": "none"}, "notes_on_the_results": {"notes": ["The gap with spin–orbit coupling is HSE06's, less the 0.03 eV that the coupling takes from the gap in r²SCAN on this structure."]}, "run_times": {"this_property": ["HSE06 single point with band energies (16 atoms, 3×3×3 k-mesh, bands at 2 k-points): 33 s on 16 vCPUs (Intel Xeon).", "r²SCAN+SOC single point with band energies (16 atoms, 3×3×3 k-mesh, with a search for the band edges over many further k-points): 16 s on 16 vCPUs (Intel Xeon).", "Together these used 13 vCPU-minutes.", "Of these, the runs added for a study of the band edges with spin–orbit coupling (methods run: r²SCAN+SOC) used 4.3 vCPU-minutes.", "A calculation may also rest on runs that weren't added for it."]}}